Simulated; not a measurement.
{"formula": "Nb5Mo4Ir", "space_group": "P4/mmm", "property": "electric field gradients and quadrupole couplings", "method": {"name": "r²SCAN", "program": "dft", "known_error": "These runs use's own PAW data, which differ from the ground state's."}, "notes": ["The gradients are for atoms at rest. Vzz is the tensor's principal value of largest size. A coupling is the size of eQVzz/h, for the isotope's tabulated quadrupole moment Q (Stone, IAEA, INDC(NDS)-0833, 2021). A site's number counts its element's sites in the structure's order.", "Spin–orbit coupling is left out, which can move the gradients at and beside Ir. In our tests it moved some heavy elements' by next to nothing, and Bi's in Bi₂Se₃ by over half."], "values": {"sites": {"Nb1": {"Vzz_1e21_V_per_m2": null}, "Nb2": {"Vzz_1e21_V_per_m2": null}, "Nb3": {"Vzz_1e21_V_per_m2": 1.68, "asymmetry": 0.0, "isotope": "93Nb", "quadrupole_coupling_size_MHz": 13.0, "highest_NQR_line_MHz": 2.17}, "Mo1": {"Vzz_1e21_V_per_m2": null}, "Mo2": {"Vzz_1e21_V_per_m2": 3.58, "asymmetry": 0.0, "isotope": "95Mo", "quadrupole_coupling_size_MHz": 1.9, "highest_NQR_line_MHz": 0.571}, "Ir": {"Vzz_1e21_V_per_m2": -24.3, "asymmetry": 0.0, "Vzz_axis": "along c", "isotope": "191Ir", "quadrupole_coupling_size_MHz": 480, "highest_NQR_line_MHz": 240}}}, "structure": {"cell": {"a": 3.224, "c": 15.991}, "sites": [["Nb", "1a", 0, 0, 0], ["Nb", "2g", 0, 0, 0.2017], ["Nb", "2g", 0, 0, 0.3993], ["Mo", "2h", 0.5, 0.5, 0.1003], ["Mo", "2h", 0.5, 0.5, 0.3029], ["Ir", "1d", 0.5, 0.5, 0.5]], "relaxed_in": "r²SCAN", "starting_structure": "a calculated one from the Alexandria database"}, "ground_state": {"method": "r²SCAN", "program": "dft", "energy_above_hull_meV_per_atom": 57, "magnetic_order": "none"}, "notes_on_the_results": {"notes": ["In 10²¹ V/m², Vzz comes out as +0.27 (asymmetry 0.00) at Nb1, −0.54 (asymmetry 0.00) at Nb2 and −0.3 (asymmetry 0.00) at Mo1. That isn't given as a value, since it changes much with the k-points.", "By Löwdin's projections in the DFT code, Ir's d orbitals hold 7.92 electrons, and dxy + dx²−y² − (dxz + dyz)/2 − dz² is +0.02, with z along the axis of Vzz. These counts move charge from anions to cations, so they compare only between sites with like neighbours, and to about 0.03 electron. A positive imbalance makes Vzz more positive, but uneven p orbitals, which aren't counted, often outweigh it.", "The gradient at Ir is less sure than the known error says.", "At Nb3 and Mo2, a coarser mesh of k-points may change the gradient by up to a quarter, or by 0.04 × 10²¹ V/m² where it is small."]}, "run_times": {"this_property": ["r²SCAN single point with electric field gradients (10 atoms, 2,400 k-points): 65 s on 4 vCPUs (Intel Xeon).", "r²SCAN single point with electric field gradients on a coarser k-mesh as a check (10 atoms, 1,176 k-points): 79 s on 4 vCPUs (Intel Xeon).", "r²SCAN single point (10 atoms, 512 k-points): 27 s on 4 vCPUs (AMD EPYC).", "Together these used 11 vCPU-minutes."]}}